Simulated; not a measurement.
{"formula": "FrKTe4", "space_group": "P4/mmm", "property": "band gap", "method": {"name": "HSE06, without phonons or spin–orbit coupling, but for the values that name the coupling", "program": "dft", "known_error": "In our tests HSE06 closed several narrow gaps, of up to 0.3 eV, and an optical one of 0.75 eV. A zero can also be false where the real crystal has a lower symmetry."}, "notes": ["The calculation keeps the crystal's symmetry, so it could miss a gap that needs orbitals or charges to order, or atoms to pair.", "The remaining notes are on the crystal's structure and ground state.", "Nearly all the compounds of Fr from which the hull is built are copies of like elements' compounds, so a missing competing phase is likelier than usual."], "structure": {"cell": {"a": 4.489, "c": 12.013}, "sites": [["Fr", "1a", 0, 0, 0], ["K", "1d", 0.5, 0.5, 0.5], ["Te", "4i", 0, 0.5, 0.2683]], "relaxed_in": "r²SCAN+rVV10", "starting_structure": "a guess, made by putting other elements into another crystal's structure, with its cell estimated from like compounds, by learned potentials and a fit to DFT's volumes"}, "values": {"band_gap_eV": 0.0, "band_gap_with_spin_orbit_eV": 0.0}, "ground_state": {"method": "r²SCAN+rVV10", "program": "dft", "energy_above_hull_meV_per_atom": 65, "band_gap_eV": 0.0, "band_gap_with_spin_orbit_eV": 0.0, "magnetic_order": "none"}, "notes_on_the_results": {"notes": ["When HSE06 is made self-consistent with spin–orbit coupling, there is still no gap."]}, "run_times": {"this_property": ["HSE06 single point with band energies (6 atoms, 72 k-points, bands at 11 k-points): 13 s on 16 vCPUs (AMD EPYC).", "r²SCAN+SOC single point with band energies (6 atoms, 128 k-points, with a search for the band edges over many further k-points): 5.8 min on 16 vCPUs (Intel Xeon).", "HSE06+SOC single point with band energies (6 atoms, 72 k-points, bands at 4 k-points): 93 min on 32 vCPUs (Intel Xeon).", "r²SCAN single point, 2 runs (6 atoms): 9 s (36 k-points) and 32 s (384 k-points) on 4 vCPUs (Intel Xeon).", "r²SCAN single point with band energies (6 atoms, 196 k-points, bands at 111 k-points): 45 s on 4 vCPUs (Intel Xeon).", "Together these used 51 vCPU-hours."]}}